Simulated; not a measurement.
{"formula": "Lu2Br3", "space_group": "C2/m", "property": "spin–orbit splittings at the band edges", "method": {"name": "r²SCAN with spin–orbit coupling", "program": "dft", "known_error": "In our tests on 11 semiconductors with no atom heavier than tellurium, r²SCAN's split-off energies were typically 5% under the measured ones (in Carrier and Wei, arXiv:cond-mat/0403409), while its gaps are usually too narrow, and its spin splittings have had only one test against measurement (Sakano et al., arXiv:1205.3005)."}, "notes": ["The bands, and so the gap, were made self-consistent with spin–orbit coupling, with no atom moved.", "The crystal has an inversion, which with time reversal keeps every level twofold, so no band's spins are split.", "Coordinates of k are in the reciprocal axes of the conventional cell."], "caution": "The crystal's structure or ground state is in some doubt; see the notes after the results.", "values": {"r²SCAN_gap_without_the_coupling_eV": 0.91, "r²SCAN_gap_with_the_coupling_eV": 0.9, "valence_top_at": "near k = (0.02, 0.06, 0)", "conduction_bottom_at": "near k = (0.03, 0.45, −0.49)", "valence_spin_splitting_meV": 0, "valence_spin_splitting_coefficient_α_eV_Å": 0, "conduction_spin_splitting_meV": 0, "conduction_spin_splitting_coefficient_α_eV_Å": 0}, "structure": {"cell": {"a": 16.807, "b": 3.763, "c": 9.995, "beta": 109.59}, "sites": [["Lu", "4i", 0.0831, 0, 0.4631], ["Lu", "4i", 0.4173, 0, 0.2452], ["Br", "4i", 0.1437, 0, 0.9668], ["Br", "4i", 0.2932, 0, 0.3703], ["Br", "4i", 0.4188, 0, 0.7532]], "relaxed_in": "r²SCAN+rVV10", "starting_structure": "a calculated one from the Alexandria database"}, "ground_state": {"method": "r²SCAN+rVV10", "program": "dft", "energy_above_hull_meV_per_atom": 27, "magnetic_order": "none"}, "notes_on_the_results": {"notes": ["Without the coupling, neither edge is a threefold level that lies clear of the other bands, so no split-off energy is given.", "The remaining notes are on the crystal's structure and ground state.", "Another structure of this formula, one built by analogy with a form of Y₂Br₃, in space group C2/m too but with its atoms arranged differently, lies 5 meV per atom below the crystal.", "At its size, the gap in r²SCAN+rVV10 is typically 20 to 40% too narrow, by our tests, and can be under half the real one."]}, "run_times": {"this_property": ["r²SCAN single point, 2 runs (10 atoms): 4 s (36 k-points) and 11 s (144 k-points) on 4 vCPUs (AMD EPYC).", "r²SCAN single point with band energies (10 atoms, 90 k-points, bands at 140 k-points): 12 s on 16 vCPUs (Intel Xeon).", "r²SCAN single point with band energies (10 atoms, 90 k-points, bands at 38 k-points): 13 s on 4 vCPUs (AMD EPYC).", "r²SCAN+SOC single point with band energies (10 atoms, 60 k-points, with a search for the band edges over many further k-points): 22 s on 16 vCPUs (Intel Xeon).", "Together these used 11 vCPU-minutes."]}}